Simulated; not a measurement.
{"formula": "Ba16Re6O37", "space_group": "C2/m", "property": "effective masses", "method": {"name": "r²SCAN without spin–orbit coupling or phonons, as the bare bands' conductivity masses, averaged over each edge's carriers at 300 K", "program": "The DFT code and BoltzTraP2 26.3.1", "known_error": "In our tests against HSE06 with spin–orbit coupling, r²SCAN's mean masses were 8% off for the electrons of 12 semiconductors and 13% off for the holes of nine, which were mostly too light."}, "notes": ["A carrier's mass is the harmonic mean over directions.", "The distance to the next band is the least at one k-point, among the states within 0.1 eV of the edge.", "Spin–orbit coupling on its heavy atoms can change the masses markedly.", "Values are capped at 50 mₑ. A heavier mass is only rough, and the interpolation's noise can make it far too light.", "Coordinates of k are in the reciprocal axes of the conventional cell.", "The remaining notes are on the crystal's structure and ground state.", "The gap in r²SCAN is typically 20 to 30% too narrow, by our tests."], "caution": "Some of these results are doubtful; see the notes after them.", "structure": {"cell": {"a": 20.68, "b": 5.887, "c": 15.692, "beta": 93.76}, "sites": [["Ba", "2a", 0, 0, 0], ["Ba", "2c", 0, 0, 0.5], ["Ba", "4i", 0.0929, 0, 0.2988], ["Ba", "4i", 0.1816, 0, 0.5439], ["Ba", "4i", 0.2321, 0, 0.8984], ["Ba", "4i", 0.2683, 0, 0.298], ["Ba", "4i", 0.3943, 0, 0.103], ["Ba", "4i", 0.4173, 0, 0.8546], ["Ba", "4i", 0.4578, 0, 0.3619], ["Re", "4i", 0.0797, 0, 0.7637], ["Re", "4i", 0.1731, 0, 0.1069], ["Re", "4i", 0.3589, 0, 0.5747], ["O", "2b", 0, 0.5, 0], ["O", "4i", 0.071, 0, 0.6413], ["O", "4i", 0.0845, 0, 0.1286], ["O", "4i", 0.0904, 0, 0.8812], ["O", "4i", 0.2622, 0, 0.0956], ["O", "4i", 0.3409, 0, 0.4534], ["O", "4i", 0.3932, 0, 0.6842], ["O", "8j", 0.0159, 0.2285, 0.7646], ["O", "8j", 0.0789, 0.2705, 0.4456], ["O", "8j", 0.1432, 0.2273, 0.7586], ["O", "8j", 0.1601, 0.2324, 0.028], ["O", "8j", 0.1851, 0.2229, 0.1948], ["O", "8j", 0.2026, 0.2745, 0.4099]], "relaxed_in": "r²SCAN", "starting_structure": "a calculated one from the Materials Project"}, "values": {"electron_mass_mₑ": 1.3, "electron_masses_by_direction_mₑ": {"along b": 0.69, "along a": 1.2, "normal to the ab plane": "over 50"}, "electron_density_of_states_mass_mₑ": 1.7, "effective_density_of_conduction_states_at_300_K_per_cm3": 5.5e+19, "conduction_bottom_at": "zone-boundary point k = (1, 0, 0)", "distance_to_the_next_conduction_band_eV": 0.2, "hole_mass_mₑ": 1.6, "hole_masses_by_direction_mₑ": {"along b": 0.53, "along a": "over 50", "normal to the ab plane": "over 50"}, "hole_density_of_states_mass_mₑ": 4.0, "effective_density_of_valence_states_at_300_K_per_cm3": 2e+20, "valence_top_at": "zone-boundary point k = (0, 0, 0.5)", "distance_to_the_next_valence_band_eV": 0.1}, "ground_state": {"method": "r²SCAN", "program": "dft", "energy_above_hull_meV_per_atom": 0, "magnetic_order": "none"}, "notes_on_the_results": {"notes": ["Electrons, whose edge lies at the zone-boundary point k = (1, 0, 0): 0.69 mₑ along b, 1.24 along a and 200 normal to the ab plane, with a harmonic mean of 1.33. Their density-of-states mass, with all bands and valleys, is 1.69 mₑ. At the edge's own wavevector, the next band lies 0.36 eV higher. Among the states within 0.1 eV of the edge, that vertical distance falls to about 0.20 eV.", "The valence band comes within 0.02 eV of its top at the zone-boundary point k = (1, 0, 0) too.", "Holes, whose edge lies at the zone-boundary point k = (0, 0, 0.5): 0.53 mₑ along b, over 870 along a and over 870 normal to the ab plane, with a harmonic mean of 1.58. Their band comes within 0.02 eV of that edge at the zone-boundary point k = (1, 0, 0), where the gap counts as direct. Their density-of-states mass, with all bands and valleys, is 4.04 mₑ. At the edge's own wavevector, the next band lies 0.20 eV lower. Among the states within 0.1 eV of the edge, that vertical distance falls to about 0.10 eV.", "With spin–orbit coupling the valence top is at Γ, so the holes' masses may differ from these."]}, "run_times": {"this_property": ["r²SCAN single point with band energies, 6 runs (59 atoms, 15 k-points): from 7 s (bands at 1 k-point) to 1.9 min (bands at 320 k-points) on 16 vCPUs, summing to 7.2 min.", "BoltzTraP2, band interpolation and Boltzmann transport (59 atoms, 7 bands, 280 irreducible k-points): 4 s on 4 vCPUs (AMD EPYC).", "Together these used 1.9 vCPU-hours."]}}